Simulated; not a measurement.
{"formula": "HfGeSe", "space_group": "P4/nmm", "property": "phonon spectrum", "method": {"name": "harmonic phonons by finite displacements in r²SCAN", "program": "The DFT code for the forces and phonopy 4.13 for the interpolation, with our own scripts for the force constants and sums", "known_error": "In our tests on crystals that r²SCAN makes metals without moments, the entropy at 298 K was typically 2% from the measured one and at worst 13% too low (13 crystals), the highest optical frequency at Γ, without any longitudinal shift, typically 4% and at worst 14% (14), and the zone's boundary wasn't tested."}, "notes": ["The force constants are from frozen waves at 12 distinct wavevectors, on a superlattice that is at least 14 Å across.", "The electrons are smeared by 0.15 eV, which weakens any anomaly that comes from the Fermi surface.", "The sums over the modes are given whether or not the crystal survives to each temperature, and leave out anharmonicity, thermal expansion and the electrons' part.", "The k-points can move a metal's low modes far: in our tests a denser mesh raised one by half in one metal, and made a large imaginary one real in another.", "An instability that the Fermi surface causes between the calculated wavevectors could be missed, as could a weak one to a uniform strain.", "The Debye temperature is that of a Debye spectrum with the same mean frequency, and can lie far from the usual one, which rests on the sound waves.", "The dispersion's lines are in the reciprocal axes of the conventional cell, and run from Γ up to the wave that doubles the primitive cell. A point with * is interpolated, which is least sure for the lowest branches, and can make a real mode imaginary.", "The values leave out spin–orbit coupling."], "caution": "Some of these results are doubtful; see the notes after them.", "structure": {"origin_choice": 2, "cell": {"a": 3.705, "c": 8.227}, "sites": [["Hf", "2c", 0.25, 0.25, 0.2604], ["Ge", "2a", 0.75, 0.25, 0], ["Se", "2c", 0.25, 0.25, 0.621]], "relaxed_in": "r²SCAN", "starting_structure": "a measured one from the Crystallography Open Database"}, "values": {"has_imaginary_modes": false, "highest_frequency_cm-1": 245, "optical_frequencies_at_gamma_cm-1": [86, 86, 117, 117, 142, 163, 163, 175, 186, 186, 188, 195, 206, 206, 220], "frequencies_at_zone_boundary_cm-1": {"Z": [51, 51, 61, 61, 68, 107, 127, 127, 152, 152, 186, 188, 188, 195, 195, 201, 201, 227], "M": [99, 99, 118, 118, 119, 119, 127, 127, 164, 164, 170, 170, 197, 197, 212, 212, 244, 244], "R": [99, 99, 108, 108, 140, 140, 150, 150, 162, 162, 191, 191, 198, 198, 206, 206, 219, 219], "A": [106, 106, 108, 108, 118, 118, 125, 125, 171, 171, 176, 176, 190, 190, 214, 214, 245, 245], "X": [108, 108, 111, 111, 130, 130, 153, 153, 162, 162, 191, 191, 191, 191, 211, 211, 220, 220]}, "dispersion_cm-1": {"(ζ, 0, 0)": {"ζ = 0": [0, 0, 0, 86, 86, 117, 117, 142, 163, 163, 175, 186, 186, 188, 195, 206, 206, 220], "ζ = 1/8*": [32, 37, 52, 92, 97, 122, 125, 145, 164, 166, 172, 187, 188, 195, 195, 210, 210, 219], "ζ = 1/4": [63, 67, 95, 103, 112, 123, 142, 163, 165, 167, 168, 183, 184, 199, 203, 211, 219, 230], "ζ = 3/8*": [91, 91, 110, 117, 123, 124, 159, 159, 160, 169, 172, 181, 194, 197, 211, 212, 213, 233], "ζ = 1/2": [108, 108, 111, 111, 130, 130, 153, 153, 162, 162, 191, 191, 191, 191, 211, 211, 220, 220]}, "(ζ, ζ, 0)": {"ζ = 0": [0, 0, 0, 86, 86, 117, 117, 142, 163, 163, 175, 186, 186, 188, 195, 206, 206, 220], "ζ = 1/8*": [43, 45, 75, 99, 101, 121, 127, 156, 163, 169, 169, 189, 191, 194, 195, 212, 215, 218], "ζ = 1/4": [74, 85, 109, 119, 119, 122, 127, 155, 162, 163, 186, 193, 195, 195, 207, 208, 212, 223], "ζ = 3/8*": [91, 110, 114, 114, 122, 122, 127, 146, 158, 163, 167, 176, 196, 204, 205, 209, 233, 238], "ζ = 1/2": [99, 99, 118, 118, 119, 119, 127, 127, 164, 164, 170, 170, 197, 197, 212, 212, 244, 244]}, "(0, 0, ζ)": {"ζ = 0": [0, 0, 0, 86, 86, 117, 117, 142, 163, 163, 175, 186, 186, 188, 195, 206, 206, 220], "ζ = 1/8*": [15, 15, 21, 84, 84, 118, 118, 138, 161, 161, 177, 187, 187, 188, 195, 205, 205, 221], "ζ = 1/4*": [29, 29, 41, 77, 77, 122, 122, 127, 157, 157, 180, 188, 190, 190, 193, 204, 204, 224], "ζ = 3/8*": [42, 42, 59, 69, 69, 114, 125, 125, 153, 153, 184, 188, 190, 194, 194, 202, 202, 226], "ζ = 1/2": [51, 51, 61, 61, 68, 107, 127, 127, 152, 152, 186, 188, 188, 195, 195, 201, 201, 227]}}, "density_of_states": {"bin_width_cm-1": 20, "percent_of_modes": [0, 0, 1, 3, 7, 13, 13, 10, 14, 16, 16, 7, 0]}, "mean_frequency_cm-1": 158, "mean_frequency_by_element_cm-1": {"Hf": 122, "Ge": 183, "Se": 169}, "debye_temperature_of_the_mean_frequency_K": 304, "widest_gap_cm-1": 0, "zero_point_energy_meV_per_atom": 29.4, "vibrational_free_energy_meV_per_atom": {"50 K": 29, "100 K": 26, "200 K": 7, "298 K": -23, "600 K": -157, "1000 K": -396}, "vibrational_entropy_J_per_K_mol_atoms": {"50 K": 2.7, "100 K": 10.7, "200 K": 24.4, "298 K": 33.6, "600 K": 50.6, "1000 K": 63.2}, "isochoric_heat_capacity_J_per_K_mol_atoms": {"50 K": 6.7, "100 K": 16.4, "200 K": 22.3, "298 K": 23.7, "600 K": 24.6, "1000 K": 24.8}, "isochoric_specific_heat_at_298_K_J_per_g_K": 0.215, "mean_on_site_force_constant_N_per_m": {"Hf": 173, "Ge": 152, "Se": 138}, "rms_displacement_along_one_axis_at_298_K_Å": {"Hf": 0.063, "Ge": 0.067, "Se": 0.067}, "rms_displacement_along_one_axis_at_0_K_Å": {"Hf": 0.029, "Ge": 0.037, "Se": 0.037}, "rms_displacement_by_axis_at_298_K_Å": {"Hf": {"c": 0.062, "perpendicular to c": 0.063}, "Ge": {"c": 0.068, "perpendicular to c": 0.067}, "Se": {"c": 0.068, "perpendicular to c": 0.067}}}, "ground_state": {"method": "r²SCAN", "program": "dft", "energy_above_hull_meV_per_atom": 0, "magnetic_order": "none"}, "notes_on_the_results": {"notes": ["The zone's boundary is listed only where a wave doubles the cell. The softest mode there has 57% of its kinetic energy on Hf and 36% on Ge, and moves the atoms mostly perpendicular to c. Ge moves furthest.", "The spectrum has no gap wider than 6 cm⁻¹.", "It's calculated as a metal, without LO–TO splitting, so if the real crystal has a gap, the top of each band of modes may be too low."]}, "run_times": {"this_property": ["r²SCAN single point (6 atoms, 1,024 k-points): 20 s on 4 vCPUs (AMD EPYC).", "r²SCAN single point, 37 runs: from 21 s (6 atoms, 1,024 k-points) to 3.4 min (24 atoms, 256 k-points) on 16 vCPUs (AMD EPYC), summing to 55 min.", "phonopy, phonon spectrum and thermal properties from given force constants (6 atoms): 1 s on 4 vCPUs (AMD EPYC).", "phonopy, phonon density of states from given force constants (6 atoms): 2 s on 4 vCPUs (AMD EPYC).", "phonopy, phonon dispersion from given force constants (6 atoms): 1 s on 4 vCPUs (AMD EPYC).", "Together these used 15 vCPU-hours."]}}